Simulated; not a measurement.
{"formula": "Co3(BO3)2", "space_group": "P2_12_12", "property": "effective masses", "method": {"name": "r²SCAN+U without spin–orbit coupling or phonons, as the bare bands' conductivity masses, averaged over each edge's carriers at 300 K", "program": "The DFT code and BoltzTraP2 26.3.1"}, "notes": ["A carrier's mass is the harmonic mean over directions.", "The distance to the next band is the least at one k-point, among the states within 0.1 eV of the edge.", "The masses are averaged over magnetic domains.", "The moments are held in their order, which a real crystal may have lost at 300 K. Another order, even of nearly the same energy, can halve or double a heavy mass.", "Values are capped at 50 mₑ. A heavier mass is only rough, and the interpolation's noise can make it far too light.", "These masses can depend strongly on the U, and with the same U two codes differed by a quarter in one of our tests. Real carriers in such a crystal may hop as small polarons, which are left out.", "The remaining notes are on the crystal's structure and ground state.", "The crystal's structure is within 0.1 Å of space group Pnnm.", "In our tests on oxides, the gap in r²SCAN with a U missed measured ones by 0.5 eV on average, and was about as often too wide as too narrow.", "r²SCAN+U can choose the wrong magnetic order, or give one to a crystal that really has none.", "With a U, an order of the d orbitals can distort a crystal far more than it really does."], "caution": "Some of these results are doubtful; see the notes after them.", "values": {"electron_mass_mₑ": 14, "electron_masses_by_direction_mₑ": {"along b": 4.8, "along c": "over 50", "along a": "over 50"}, "electron_density_of_states_mass_mₑ": 21, "effective_density_of_conduction_states_at_300_K_per_cm3": 2.4e+21, "distance_to_the_next_conduction_band_of_its_spin_eV": 0.0, "hole_mass_mₑ": 21, "hole_masses_by_direction_mₑ": {"along a": 14, "along c": 26, "along b": 27}, "hole_density_of_states_mass_mₑ": 20, "effective_density_of_valence_states_at_300_K_per_cm3": 2.2e+21, "distance_to_the_next_valence_band_of_its_spin_eV": 0.0}, "structure": {"cell": {"a": 4.536, "b": 5.479, "c": 8.44}, "sites": [["Co", "2a", 0, 0, 0.061], ["Co", "2a", 0, 0, 0.4321], ["Co", "2b", 0, 0.5, 0.2519], ["B", "4c", 0.0412, 0.7458, 0.7493], ["O", "4c", 0.1936, 0.793, 0.6101], ["O", "4c", 0.1993, 0.7921, 0.8871], ["O", "4c", 0.2485, 0.8177, 0.2485]], "relaxed_in": "r²SCAN+U (U = 2.3 eV on Co)", "starting_structure": "a measured one from the Crystallography Open Database"}, "ground_state": {"method": "r²SCAN+U", "program": "dft", "energy_above_hull_meV_per_atom": 10, "magnetic_order": "antiferromagnetic"}, "notes_on_the_results": {"notes": ["Electrons: 4.77 mₑ along b, 580 along c and 1400 along a, with a harmonic mean of 14.1. Their density-of-states mass, with all bands and valleys, is 20.8 mₑ. Two bands of one spin meet at the edge.", "The magnetic cell is twice as large as the crystal's primitive cell. That folds the bands, so the next band can be the same one, brought from another wavevector.", "The remaining notes are on the crystal's structure and ground state.", "The crystal's relaxation began in space group Pnnm with 22 atoms in the primitive cell, and didn't keep that symmetry."], "on_the_method": {"known_error": "We have no test on magnets or on bands as narrow as its electrons' and holes', whose masses depend strongly on the functional and the U, and whose real carriers often hop as small polarons."}}, "run_times": {"this_property": ["r²SCAN+U single point with band energies, 9 runs (44 atoms, 96 k-points, spin-polarised): from 2.0 min (bands at 2 k-points) to 9.9 min (bands at 146 k-points) on 16 vCPUs, summing to 62 min.", "BoltzTraP2, band interpolation and Boltzmann transport (44 atoms, 32 bands, 311 irreducible k-points): 11 s on 4 vCPUs (AMD EPYC).", "Together these used 16 vCPU-hours."]}}